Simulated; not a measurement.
{"formula": "Be4B", "space_group": "P4/nmm", "property": "the thermal expansion, the Grüneisen parameter, and the volume and bulk modulus when warm", "method": {"name": "quasi-harmonic phonons, starting from the crystal as relaxed in r²SCAN", "program": "The DFT code; the learned potential PET-OMAD; the learned potential PET-MAD; the learned potential PET-OMat", "settings": {"functional": "PBEsol", "axes": false}, "run_in": "PBEsol", "by_quantity": ["bulk modulus: PBEsol, Reuss's bound at 300 K, on the crystal relaxed again in that", "Grüneisen parameter: PBEsol, quasi-harmonic to first order, at 300 K, on the crystal relaxed again in that", "heat capacity: PBEsol, quasi-harmonic to first order, at constant pressure, with the electrons' part, if any, at 300 K, on the crystal relaxed again in that", "linear thermal expansion: PBEsol, quasi-harmonic to first order, at 300 K, on the crystal relaxed again in that; a mean over directions", "mean linear thermal expansion: PBEsol, quasi-harmonic to first order, on the crystal relaxed again in that; a mean over directions"], "in_general": "Phonons at a few wavevectors are calculated with the crystal pulled and pushed, after relaxing it in the chosen functional. Grüneisen's relation gives the expansion, at the volume of 0 K. Further anharmonicity and magnetic disorder are left out. For 50 simple crystals at 300 K, PBEsol and r²SCAN were typically 5–10% off measurement, and one time in ten a quarter off (Adachi, 2009; Corruccini and Gniewek, 1961; others). The DFT code gives the forces and stresses. Our own scripts take the compliance and the phonons by finite differences, and sum over the modes. Learned potentials, on structures that they relaxed, usually guide the choice of wavevectors and swelling.", "caveats": ["Learned potentials only chose its wavevectors and screened its stability.", "This first-order formula was chosen here over the full quasi-harmonic one because it matched measured expansions better, and this crystal may have been among those compared."]}, "values": {"mean_linear_thermal_expansion_at_300_K_by_PBEsol_in_10⁻⁶/K": 9.8, "mean_linear_thermal_expansion_from_300_to_1000_K_by_PBEsol_in_10⁻⁶/K": 13.6, "mean_Grüneisen_parameter_at_300_K_by_PBEsol": 1.21, "thermal_pressure_coefficient_at_300_K_by_PBEsol_in_MPa/K": 3.92, "Reuss_bulk_modulus_at_300_K_by_PBEsol_in_GPa": "132.4 (and 140.0 at 0 K without vibrations)", "heat_capacity_at_constant_pressure_at_300_K_by_PBEsol_in_J/(K·mol_of_atoms)": 15.6, "volume_at_300_K_with_vibrations_by_PBEsol_in_Å³_per_atom": "7.94 (and 7.77 without them)", "mean_linear_thermal_expansion_at_300_K_in_the_full_quasi-harmonic_approximation_by_PBEsol_in_10⁻⁶/K": 10.0, "share_of_the_positive_part_of_the_expansion_at_300_K_that_modes_with_a_negative_Grüneisen_parameter_cancel_by_PBEsol_in_%": 0}, "structure": {"origin_choice": 2, "cell": {"a": 3.349, "c": 6.998}, "sites": [["Be", "2a", 0.75, 0.25, 0], ["Be", "2c", 0.25, 0.25, 0.4809], ["Be", "4f", 0.75, 0.25, 0.3051], ["B", "2c", 0.25, 0.25, 0.1693]], "relaxed_in": "r²SCAN", "starting_structure": "a measured one from the Crystallography Open Database"}, "notes_on_the_results": {"notes": ["Thermal expansion, quasi-harmonic to first order, in the DFT code with PBEsol, after relaxing the crystal again in that method, to 7.77 Å³ per atom. The phonons are frozen waves at 3 special wavevectors, in supercells of up to 20 atoms, with the crystal pulled and pushed by up to 0.8%. The wavevectors were chosen by the learned potentials PET-OMAD and PET-MAD, which give 12.2 and 9.1 × 10⁻⁶/K for the mean coefficient, on structures that the potentials relaxed and DFT didn't. In our tests such a set typically missed a denser one's mean coefficient by 1%, and one time in ten by 4%.", "At 300 K the mean linear coefficient is 9.8 × 10⁻⁶/K. The mean coefficient is 1.5 at 100 K, 6.2 at 200 K, 11.9 at 400 K, 13.1 at 500 K, 14.4 at 700 K, 15.1 at 1000 K and 15.4 at 1300 K, and averages 13.6 from 300 to 1000 K. The modes and the stiffness are kept as at 0 K, so a real crystal's coefficient usually rises further when hot.", "At 300 K the coefficient is the mean Grüneisen parameter, 1.21, times the heat capacity, 3.24 J/(K cm³), over three times the bulk modulus, 133.7 GPa by Reuss's bound, all at the volume that zero-point motion gives at 0 K. The first two multiply to the thermal pressure coefficient, by which the pressure rises at fixed volume: 3.92 MPa/K. The full quasi-harmonic approximation, which lets the crystal soften as it swells and here, as a simplification, takes each frequency as a straight line in the strain, gives 10.0 × 10⁻⁶/K, which is no surer.", "The lowest third of the modes, at 319 cm⁻¹ on average and with 90% of their kinetic energy on Be, have a Grüneisen parameter of 1.22, and add 4.4 × 10⁻⁶/K to the mean coefficient. For the middle third (517 cm⁻¹, 79% on Be) those are 1.27 and 3.4, and for the highest (718 cm⁻¹, 70% on Be) 1.11 and 2.0. In our test, a finer set of wavevectors typically moved such a parameter by under 0.1, but by up to 0.4, and a frequency by up to 6%. No mode at these wavevectors has a negative Grüneisen parameter.", "Zero-point motion changes the static crystal's volume by +1.75%, and warming to 300 K by a further +0.37%, which makes 7.94 Å³ per atom. That takes the bulk modulus from the static crystal's 140.0 GPa to 132.4. The heat capacity at 300 K is 15.4 J/(K·mol of atoms) at constant volume, and 15.6 at constant pressure. Of each, 0.1 is the electrons'.", "The calculated modes' frequencies follow, in cm⁻¹ at the volume of 0 K, with each one's Grüneisen parameter under an even pressure in brackets. At Z, which stands for 25.0% of the zone: 2 × 177 (0.97), 2 × 219 (1.17), 242 (1.32), 320 (0.91), 2 × 342 (1.26), 2 × 396 (1.62), 2 × 396 (1.48), 425 (1.27), 2 × 474 (1.26), 533 (1.61), 2 × 559 (1.45), 2 × 572 (1.31), 594 (1.07), 613 (1.18), 640 (1.17), 661 (1.05), 702 (1.14), 725 (0.91), 2 × 792 (1.24), 2 × 795 (1.25). At R, which stands for 50.0% of the zone: 2 × 264 (0.89), 2 × 287 (1.30), 2 × 314 (1.06), 2 × 367 (1.07), 2 × 411 (1.68), 2 × 417 (1.31), 2 × 476 (1.18), 2 × 523 (1.24), 2 × 562 (1.41), 2 × 565 (1.34), 2 × 644 (1.07), 2 × 652 (0.94), 2 × 735 (1.25), 2 × 779 (1.12), 2 × 806 (1.24). At A, which stands for 25.0% of the zone: 2 × 287 (0.87), 2 × 288 (1.41), 2 × 323 (1.28), 2 × 376 (1.49), 2 × 437 (1.14), 2 × 478 (1.19), 2 × 533 (1.03), 2 × 553 (1.41), 2 × 577 (1.54), 2 × 583 (0.85), 2 × 627 (0.79), 2 × 701 (1.08), 2 × 704 (1.12), 2 × 737 (1.36), 2 × 793 (1.22).", "In DFT the crystal is stable at the wavevectors that were calculated, near the volume that zero-point motion gives it, and hasn't been tested elsewhere. The electrons are smeared by 0.25 eV, which can hide an instability that comes from states near the Fermi level. The crystal is stable throughout the zone in the learned potentials PET-OMAD, PET-MAD and PET-OMat, on structures that the potentials relaxed and DFT didn't. Left out are defects, melting and other changes of phase, and any anharmonicity beyond the modes' shift with strain."], "on_the_method": {"caveats": ["The wavevectors were chosen by the learned potentials PET-OMAD and PET-MAD, which give 12.2 and 9.1 × 10⁻⁶/K for the mean coefficient, on structures that the potentials relaxed and DFT didn't. In our tests such a set typically missed a denser one's mean coefficient by 1%, and one time in ten by 4%.", "For the middle third (517 cm⁻¹, 79% on Be) those are 1.27 and 3.4, and for the highest (718 cm⁻¹, 70% on Be) 1.11 and 2.0. In our test, a finer set of wavevectors typically moved such a parameter by under 0.1, but by up to 0.4, and a frequency by up to 6%."]}}, "run_times": {"this_calculation": ["PBEsol single point, 16 runs (10 atoms): from 4 s (128 k-points) to 7 s (810 k-points) on 4 vCPUs (Intel Xeon), summing to 1.7 min.", "PBEsol single point, 24 runs (20 atoms): from 3 s (180 k-points) to 6 s (200 k-points) on 16 vCPUs (AMD EPYC), summing to 1.7 min.", "PBEsol relaxation (10 atoms, 486 k-points, 7 steps): 8 s on 4 vCPUs (Intel Xeon).", "PBEsol relaxation (10 atoms, 1,152 k-points, 7 steps): 6 s on 16 vCPUs (AMD EPYC).", "The learned potential PET-OMAD, relaxation, and quasi-harmonic phonons in supercells (10-atom unit cell): 82 s on 4 vCPUs (AMD EPYC).", "The learned potential PET-MAD, relaxation, and quasi-harmonic phonons in supercells (10-atom unit cell): 2.4 min on 4 vCPUs (AMD EPYC).", "The learned potential PET-OMat, relaxation, and quasi-harmonic phonons in supercells (10-atom unit cell): 81 s on 4 vCPUs (AMD EPYC).", "Together these used 56 vCPU-minutes."]}}